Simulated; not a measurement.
{"formula": "BaMnO3", "space_group": "P6_3/mmc", "property": "orbital make-up of the electronic states", "method": {"name": "r²SCAN+U (U = 1.7 eV on Mn), with Löwdin's projections of the states", "program": "our DFT code", "known_error": "In our tests on eleven compounds of Cr to Ni, VASP's U, which acts on other orbitals than our DFT code's, gave the d states 1 to 9 points more of the valence edge, in one made the lowest empty state another band's, and moved the d states' centre up by up to 0.4 eV and the anion's p down by up to 0.6 in the five where those were compared, while another choice of orbitals often changes a share by 10 to 60% of itself."}, "notes": ["Our DFT code projects the states on free atoms' orbitals, made orthogonal by Löwdin's method, and our own script averages over energy, so counts and shares are approximate.", "A shell's centre is the mean energy of the middle 80% of its filled states, over all its element's atoms, and its marks are the means around their 10% and 90% points. Its count includes its share of the bonds, so a formally empty shell has one too.", "What a shell has below the lowest energy that is counted, as in the 2s bands of N, O and F, is left out, so its count can be short.", "Energies are from the valence-band top, and states are counted down to −12 eV, or −17 for Ba 5p. A shell may have gaps between its marks, so its centre is a mean and needn't be a level. Weight in a distant band can pull a mark far out, and the centre too.", "The U lowers the filled states of the shell that it acts on and raises the empty ones, so these figures depend on its size.", "The shares of the highest filled and the lowest empty state are means over any states that are degenerate with them. Those within 0.3 eV can differ, since a flatter band nearby can outweigh that state.", "The rest of the states lies in shells that aren't named, such as most elements' outer s, or in no orbital, as between the atoms. Most metals' empty p shells aren't projected on, so their neighbours' counts and shares take in part of that weight.", "The empty d shell of Ba is projected on for the shares, and not for the counts.", "The d shell of Ba is wide enough to take in part of the neighbours' states, so its weight in the filled states can be too high.", "These states are calculated without spin–orbit coupling, which would split Ba 5p.", "The remaining notes are on the crystal's structure and ground state.", "In our tests on oxides, the gap in r²SCAN with a U missed measured ones by 0.5 eV on average, and was about as often too wide as too narrow.", "r²SCAN+U can choose the wrong magnetic order, or give one to a crystal that really has none."], "values": {"filled_shells": {"Ba 5p": {"electrons_per_atom": 5.9, "centre_eV": -10.21, "lower_mark_eV": -10.7, "upper_mark_eV": -8.5}, "Mn 3d": {"electrons_per_atom": 4.8, "centre_eV": -3.73, "lower_mark_eV": -5.2, "upper_mark_eV": -1.0}, "O 2p": {"electrons_per_atom": 5.1, "centre_eV": -2.18, "lower_mark_eV": -4.8, "upper_mark_eV": -0.4}}, "shares_within_0.3_eV_of_the_valence_band_top_percent": {"O 2p": 90, "Mn 3d": 6, "Ba 5d": 2, "the rest": 3}, "shares_within_0.3_eV_of_the_conduction_band_bottom_percent": {"Mn 3d": 58, "O 2p": 33, "Ba 5d": 3, "the rest": 6}, "shares_of_the_highest_filled_state_percent": {"O 2p": 99, "the rest": 1}, "shares_of_the_lowest_empty_state_percent": {"Mn 3d": 62, "O 2p": 28, "Ba 5d": 6, "the rest": 4}}, "structure": {"cell": {"a": 5.647, "c": 9.227}, "sites": [["Ba", "2a", 0, 0, 0], ["Ba", "2c", "1/3", "2/3", 0.25], ["Mn", "4f", "1/3", "2/3", 0.6124], ["O", "6g", 0.5, 0, 0], ["O", "6h", 0.8118, 0.6236, 0.25]], "relaxed_in": "r²SCAN+U (U = 1.7 eV on Mn)", "starting_structure": "a calculated one from the Materials Project"}, "ground_state": {"method": "r²SCAN+U", "program": "our DFT code", "energy_above_hull_meV_per_atom": 10, "magnetic_order": "antiferromagnetic"}, "notes_on_the_results": {"notes": ["The highest energy at which Ba 5p holds most of the states is −9.61 eV, and the next band begins 4.05 eV above that.", "The remaining notes are on the crystal's structure and ground state.", "The crystal lies 10 meV per atom above another structure of this formula, a measured one (COD 4002228) in space group P6_3/mmc too but with its atoms arranged differently."]}, "run_times": {"this_property": ["Our DFT code, r²SCAN+U single point with density of states, 2 runs (20 atoms, 75 k-points, 864-point k-mesh for the density of states, spin-polarised): 64 to 72 s each on 16 vCPUs (AMD EPYC).", "Of these, the runs added for the analysis of the shells (methods run: r²SCAN+U) used 19 vCPU-minutes.", "Of these, the runs added for the analysis of the band edges (methods run: r²SCAN+U) used 17 vCPU-minutes.", "A calculation may also rest on runs that weren't added for it."]}}